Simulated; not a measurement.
{"formula": "Cu3CoO6", "space_group": "Cmmm", "property": "relaxed structure and formation energy", "method": {"name": "r²SCAN+U (U = 2.3 eV on Co)", "program": "dft", "known_error": "On oxides and halides with a U in our tests, it missed measured formation enthalpies by 0.03 eV per atom and volumes by 1% on average. Its competing phases and elements may have used any of our builds. Put on one zero, their energies agreed within 0.13 meV per atom in nine of ten, but about one magnetic run in fifty ended in another state."}, "notes": ["A learned potential took the relaxation's first steps, and DFT finished it. No distortion of lower symmetry was looked for, except any that an order of spins or orbitals brings, so the crystal may be unstable against one.", "The hull is built from a list of measured and predicted phases of these elements, in the same method. Most of those were relaxed by a learned potential and then loosely by DFT, which in a few left the potential's cell as it was.", "The energies of the metals with a U, and of O₂, F₂ and Cl₂, each have a shift that is fitted to measured formation enthalpies.", "The states at the Fermi level are averaged over about 0.1 eV.", "A label such as Cu1 counts that element's sites, in the structure's order.", "The formation energy is relative to fcc Cu, Co's fitted energy and O₂'s fitted energy.", "Our list of phases has no other structure of this formula, so none was compared.", "r²SCAN+U can choose the wrong magnetic order, or give one to a crystal that really has none."], "caution": "Some of these results are doubtful; see the notes after them.", "structure": {"cell": {"a": 6.942, "b": 9.499, "c": 2.959}, "sites": [["Cu", "2a", 0, 0, 0], ["Cu", "4f", 0.25, 0.25, 0.5], ["Co", "2b", 0.5, 0, 0], ["O", "4j", 0, 0.365, 0.5], ["O", "8p", 0.1909, 0.1279, 0]], "relaxed_in": "r²SCAN+U (U = 2.3 eV on Co)", "before_relaxation": {"source": "a calculated one from the Alexandria database", "space_group": "Cmmm", "cell": {"a": 7.082, "b": 9.572, "c": 2.986}, "sites": [["Cu", "2a", 0, 0, 0], ["Cu", "4f", 0.25, 0.25, 0.5], ["Co", "2b", 0.5, 0, 0], ["O", "4j", 0, 0.3684, 0.5], ["O", "8p", 0.193, 0.1285, 0]]}}, "values": {"formation_energy_eV_per_atom": -0.746, "energy_above_hull_meV_per_atom": 87, "band_gap_eV": 0.0, "states_at_fermi_level_per_eV_per_atom": 0.21, "unenhanced_sommerfeld_coefficient_mJ_per_K2_per_mol_of_atoms": 0.51, "density_g_per_cm3": 5.88, "volume_Å3_per_atom": 9.75, "magnetic_order": "ferrimagnetic", "kind_of_order_is_decided_in_this_method": true, "net_moment_μB_per_formula_unit": 1.21, "dimensions_of_bonding": 3, "is_polar": false, "nearest_neighbours_Å": {"Cu–O": 1.8, "Co–O": 1.96}, "neighbours": {"Cu1": "4 O at 1.80 Å [CuO₄ square, angles 85 to 95°]", "Cu2": "6 O (4 at 1.92 and 2 at 2.05 Å) [CuO₆ octahedron, angles 79 to 101°]", "Co": "8 O (4 at 1.96 and 4 at 2.47 Å)", "O1": "2 Co at 1.96 Å and 2 Cu at 2.05 Å", "O2": "3 Cu (1 at 1.80 and 2 at 1.92 Å) and 1 Co at 2.47 Å"}, "shortest_distances_of_other_pairs_Å": {"Cu–Cu": 2.96, "Co–Co": 2.96, "Cu–Co": 3.29}, "lowest_mixture_of_other_formulas": [{"formula": "Cu3O4", "space_group": "P2_1/c", "share_of_atoms": 0.7, "formation_energy_eV_per_atom": -0.753, "structure_is_by_analogy": true}, {"formula": "Co3O4", "space_group": "Fd-3m", "share_of_atoms": 0.233, "formation_energy_eV_per_atom": -1.309, "structure_is_from": "the Materials Project"}, {"formula": "O2", "share_of_atoms": 0.067}], "energy_above_that_mixture_meV_per_atom": 87}, "notes_on_the_results": {"notes": ["One compound that might be among its lowest competing phases, Cu₅Co₁₉O₃₂ (structure by analogy, space group R3m, with 56 atoms in its primitive cell), went uncalculated, so the energy above the hull may be too low.", "Through its 4 O, Cu1 shares edges with 2 Co, and corners with 8 Cu (Cu–O–Cu 124°). Through its 6 O, Cu2 shares edges with 2 Cu and 4 Co, and corners with 6 Cu (Cu–O–Cu 116 to 124°). Through its 8 O, Co shares edges with 10 Cu and 2 Co.", "Occupations of the d shells' natural orbitals, out of 1 for each spin, with U = 2.3 eV on Co: Co, majority 0.99 × 3, 0.98, 0.73 and minority 1.00, 0.99, 0.24, 0.12, 0.07.", "The electrons with a U may settle in several states, and this is the lowest that a search found in this cell.", "Its electrons could fill whole bands, but these overlap the next by at least 1.15 eV.", "The crystal comes out as a metal with its U, which suits insulators: a U favours moments, and an order of charges or orbitals that would open a gap can be missed."]}, "run_times": {"relaxation_and_ground_state": ["The learned potential PET-OMat, first guess at the structure, which DFT may not use (10 atoms): 11 s on 4 vCPUs (AMD EPYC).", "r²SCAN+U single point, 10 runs (10 atoms): from 9 s (96 k-points, spin-polarised) to 23 s (288 k-points, spin-polarised, light settings) on 4 vCPUs (AMD EPYC), summing to 2.4 min.", "r²SCAN+U single point, 8 runs (spin-polarised): from 10 s to 17 s (both of those: 20 atoms, 144 k-points, light settings) on 16 vCPUs (AMD EPYC), summing to 1.8 min.", "r²SCAN+U search for the lowest filling of the orbitals, 2 runs (10 atoms, 45 k-points, spin-polarised, light settings): 9 to 26 s each on 4 vCPUs (AMD EPYC).", "r²SCAN+U relaxation, 2 runs (10 atoms, 384 k-points, spin-polarised): 14 s (5 steps) and 16 s (6 steps) on 16 vCPUs (AMD EPYC).", "r²SCAN+U single point with band energies (10 atoms, 882 k-points, bands at 353 k-points, spin-polarised): 19 s on 16 vCPUs (AMD EPYC).", "Together these used 54 vCPU-minutes."]}}